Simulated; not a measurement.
{"formula": "La3MoO6", "space_group": "R-3", "property": "surface energy and band edges", "of": {"face": "(1 0 -1 1)", "terminations": ["O, with La at 0.12 Å, O at 0.27 Å and Mo at 0.58 Å beneath it as cut", "O, with La at 0.29 Å beneath it as cut"]}, "method": {"name": "r²SCAN+U (U = 2.7 eV on Mo) on a slab", "program": "dft"}, "notes": ["The cut breaks 12.5 La–O (2.37 to 2.47 Å) and 2.1 Mo–O (2.15 Å) bonds per nm², for the two new faces together.", "The slab's two sides differ, so its energy and stress are their means, and any pair of numbers is in the order of the terminations.", "With a U, the d or f electrons at a face may have several states, and no other was sought.", "The slab is bare and stoichiometric. A learned potential (PET-OMat) chose its cut.", "The remaining notes are on the crystal's structure and ground state.", "The gap in r²SCAN+U may be too narrow, but a U on Mo or W can also open a gap in a crystal that is really a metal.", "r²SCAN+U can choose the wrong magnetic order, or give one to a crystal that really has none."], "caution": "Some of these results are doubtful; see the notes after them.", "structure": {"cell": {"a": 10.1, "c": 11.221}, "sites": [["La", "18f", 0.0417, 0.2668, 0.2], ["Mo", "3a", 0, 0, 0], ["Mo", "3b", 0, 0, 0.5], ["O", "18f", 0.0279, 0.1851, 0.888], ["O", "18f", 0.0325, 0.2049, 0.405]], "relaxed_in": "r²SCAN+U (U = 2.7 eV on Mo)", "starting_structure": "a calculated one from the Alexandria database", "slab": {"atoms": 120, "thickness_A": 20.7, "surface_cell": {"a": 9.48, "b": 10.1, "gamma": 90.0}}}, "values": {"mean_surface_energy_J_per_m2": null, "ionisation_energy_eV": null, "electron_affinity_eV": null}, "ground_state": {"method": "r²SCAN+U", "program": "dft", "energy_above_hull_meV_per_atom": 45, "magnetic_order": "antiferromagnetic", "kind_of_order_is_decided_in_this_method": false}, "notes_on_the_results": {"notes": ["As cut, the slab has an electric field inside, from a polar cut or from charge that passes between its sides, and it wasn't relaxed. Another termination of this face needn't have one. Such a field tilts a slab's levels, and makes its energy depend on its thickness. So its figures are unreliable, and none is given as a value.", "The remaining notes are on the crystal's structure and ground state.", "The magnetic order is undecided, since the lowest states are too close to rank with confidence."], "on_the_method": {"known_error": "None applies, since it gives no value."}}, "run_times": {"this_property": ["The learned potential PET-OMat, first guess at the structure, which DFT may not use (40 atoms): 13 s on 4 vCPUs (AMD EPYC).", "The learned potential PET-OMat, screening and relaxations of candidate slabs, 4 runs: from 78 s (at most 96 atoms, 1 face) to 11 min (at most 200 atoms, 9 faces) on 16 vCPUs (AMD EPYC), summing to 19 min.", "r²SCAN+U relaxation in a fixed cell, 4 runs (spin-polarised, cell with vacuum): from 2.7 min (80 atoms, 4 k-points, 8 steps) to 9.1 min (80 atoms, 6 k-points, 6 steps) on 16 vCPUs (AMD EPYC), summing to 27 min.", "r²SCAN+U relaxation in a fixed cell, 2 runs (spin-polarised, cell with vacuum): 7.5 min (200 atoms, 3 k-points, 6 steps) and 12 min (120 atoms, 12 k-points, 8 steps) on 32 vCPUs (AMD EPYC).", "r²SCAN+U single point, 15 runs (spin-polarised): from 25 s (40 atoms, 24 k-points) to 12 min (120 atoms, 15 k-points, cell with vacuum) on 16 vCPUs, summing to 66 min.", "r²SCAN+U single point (40 atoms, 18 k-points, spin-polarised): 25 s on 4 vCPUs (Intel Xeon 6975P-C).", "r²SCAN+U single point, 2 runs (120 atoms, 36 k-points, spin-polarised, cell with vacuum): 11 to 17 min each on 32 vCPUs.", "r²SCAN+U single point (40 atoms, 60 k-points, spin-polarised): 4 s on one H100 GPU.", "r²SCAN+U single point with band energies, 4 runs (spin-polarised): from 16 s (40 atoms, 12 k-points, bands at 1 k-point) to 21 min (120 atoms, 15 k-points, bands at 17 k-points, cell with vacuum) on 16 vCPUs (AMD EPYC), summing to 50 min.", "HSE06 single point with band energies (40 atoms, 12 k-points, bands at 4 k-points, spin-polarised): 77 s on 32 vCPUs (AMD EPYC).", "PBEsol+U single point (40 atoms, 6 k-points, spin-polarised): 12 s on 4 vCPUs (Intel Xeon 6975P-C).", "HSE06 single point, 3 runs (spin-polarised): from 11 min (40 atoms, 12 k-points) to 2.7 h (80 atoms, 6 k-points, cell with vacuum) on 32 vCPUs, summing to 5.0 h.", "HSE06 single point, with its SCF unconverged, 2 runs (80 atoms, 4 k-points, spin-polarised, cell with vacuum): 36 min to 1.9 h each on 32 vCPUs (AMD EPYC).", "Together these used 309 vCPU-hours and 4 s of an H100.", "These runs were for 5 cuts of its faces together."]}}